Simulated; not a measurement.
{"formula": "C5H9BrI5N5O", "space_group": "P-1", "property": "relaxed structure and formation energy", "method": {"name": "r²SCAN+rVV10", "program": "dft", "known_error": "On molecular and organic crystals with hydrogen in our tests, none with a Hubbard U, it put 14 formation energies 0.1 eV per atom below their measured enthalpies, and made volumes 5% too small, on average. Its competing phases and elements may have used any of our builds. Put on one zero, their energies agreed within 0.13 meV per atom in nine of ten, but about one magnetic run in fifty ended in another state."}, "notes": ["The values with spin–orbit coupling rest on a further run, with no atom moved. All the others leave it out.", "The hull is built from a list of measured and predicted phases of these elements, in the same method. Most of those were relaxed by a learned potential and then loosely by DFT, which in a few left the potential's cell as it was.", "The formation energy leaves out zero-point energy, which matters with so much hydrogen, and in our tests those of compounds rich in N–H bonds lay 0.06 to 0.19 eV per atom below their measured enthalpies.", "The cohesive energy is relative to free atoms, and not to free molecules.", "An organic compound can lie far above the hull and still keep, since its bonds change only over high barriers.", "The groups are judged by their atoms' distances, and leave out bonds to metals.", "A label such as C1 counts that element's sites, in the structure's order.", "Our list of phases has no other structure of this formula, so none was compared.", "In a crystal of molecules, the gap in r²SCAN+rVV10 was typically 35 to 45% narrower than by G₀W₀ in our tests.", "With spin–orbit coupling a gap in r²SCAN+rVV10 is usually too narrow, so it needn't be nearer the real one than the gap without."], "caution": "Some of these results are doubtful; see the notes after them.", "values": {"formation_energy_eV_per_atom": -0.272, "energy_above_hull_meV_per_atom": 99, "cohesive_energy_eV_per_atom": 3.93, "band_gap_eV": 2.06, "gap_is_direct": false, "least_direct_gap_eV": 2.09, "density_g_per_cm3": 3.32, "volume_Å3_per_atom": 16.74, "magnetic_order": "none", "formation_energy_with_spin_orbit_eV_per_atom": -0.27, "band_gap_with_spin_orbit_eV": 1.8, "least_direct_gap_with_spin_orbit_eV": 1.88, "covalent_groups_of_non_metals_per_formula_unit": {"C5H7N5": 1, "H2O": 1, "I3": 1, "I2": 1}, "dimensions_of_bonding": 0, "is_polar": false, "nearest_neighbours_Å": {"H–O": 0.97, "H–N": 1.02, "C–H": 1.08, "C–N": 1.31, "H–Br": 2.15, "I–I": 2.81}, "neighbours": {"C1 and C5": "1 H at 1.08 to 1.09 Å and 2 N at 1.31 to 1.35 Å (N–C–N 110 to 124°)", "C2 and C4": "2 N at 1.31 to 1.37 Å and 1 C at 1.39 to 1.40 Å", "C3": "1 N at 1.37 Å and 2 C at 1.39 and 1.40 Å", "H1 and H4": "1 C at 1.08 to 1.09 Å", "H2": "1 N at 1.05 Å, facing 1 N at 1.80 Å (N–H···N 167°)", "H3": "1 N at 1.05 Å, facing 1 Br at 2.15 Å (N–H···Br 163°)", "H5": "1 N at 1.02 Å, facing 1 Br at 2.64 Å (N–H···Br 141°)", "H6": "1 O at 0.98 Å, facing 1 Br at 2.30 Å (O–H···Br 158°)", "H7": "1 N at 1.02 Å, facing 1 O at 1.96 Å (N–H···O 154°)", "H8": "1 N at 1.05 Å, facing 1 O at 1.65 Å (N–H···O 153°)", "H9": "1 O at 0.97 Å, facing 1 I at 2.92 Å (O–H···I 147°)", "O": "2 H at 0.97 and 0.98 Å (107° apart)", "N1": "2 C at 1.31 and 1.34 Å (113° apart)", "N2, N3 and N4": "1 H at 1.05 Å and 2 C at 1.33 to 1.37 Å (C–N–C 108 to 125°)", "N5": "2 H at 1.02 Å (120° apart) and 1 C at 1.31 Å", "I1": "2 I at 2.91 and 3.46 Å (85° apart)", "I2 and I4": "2 I (1 at 2.81 and 1 at 3.23 to 3.46 Å) (175 to 176° apart)", "I3": "2 I at 2.91 and 2.97 Å (176° apart)", "I5": "2 I at 2.97 and 3.23 Å (86° apart)", "Br": "1 H at 2.15 Å"}, "lowest_mixture_of_other_formulas": [{"formula": "NH4I3", "space_group": "Pnma", "share_of_atoms": 0.385, "formation_energy_eV_per_atom": -0.387, "structure_is_from": "the Materials Project"}, {"formula": "NH4Br", "space_group": "P-43m", "share_of_atoms": 0.231, "formation_energy_eV_per_atom": -0.6, "structure_is_from": "the Materials Project"}, {"formula": "C", "share_of_atoms": 0.173}, {"formula": "N2", "space_group": "P4_2/mnm", "share_of_atoms": 0.106, "formation_energy_eV_per_atom": -0.047, "structure_is_from": "the Materials Project"}, {"formula": "CO2", "space_group": "Pa-3", "share_of_atoms": 0.058, "formation_energy_eV_per_atom": -1.384, "structure_is_from": "the Materials Project"}, {"formula": "I2", "share_of_atoms": 0.048}], "energy_above_that_mixture_meV_per_atom": 99}, "measured": ["Measured at an unlisted temperature: a = 8.440 Å, b = 10.506 Å, c = 10.647 Å, α = 102.68°, β = 92.07° and γ = 101.77° (Cheng et al., New Journal of Chemistry, 2002; COD 7050955). The relaxed volume is 3.1% smaller. In the measured cell, the relaxed fractional coordinates put every atom but H within 0.11 Å of its measured place, and every H within 0.39 Å. A measured place of H is often rough, above all where it was found with X-rays, which hardly see H and put it too near the atom that it is bonded to.", "Measured: volume 17.28 Å³/atom (293 K, diffraction)."], "structure": {"cell": {"a": 8.288, "b": 10.392, "c": 10.614, "alpha": 102.81, "beta": 91.55, "gamma": 101.68}, "sites": [["C", "2i", 0.0291, 0.4343, 0.195], ["C", "2i", 0.0797, 0.3592, 0.3684], ["C", "2i", 0.1431, 0.2541, 0.2981], ["C", "2i", 0.1464, 0.2371, 0.1632], ["C", "2i", 0.1597, 0.2471, 0.5018], ["H", "2i", 0.0136, 0.4956, 0.8531], ["H", "2i", 0.0537, 0.4169, 0.573], ["H", "2i", 0.0803, 0.3236, 0.0189], ["H", "2i", 0.1816, 0.2166, 0.5905], ["H", "2i", 0.194, 0.1397, -0.0141], ["H", "2i", 0.2093, 0.8954, 0.2328], ["H", "2i", 0.2462, 0.0716, 0.1164], ["H", "2i", 0.2432, 0.1011, 0.3576], ["H", "2i", 0.4001, 0.9525, 0.2599], ["O", "2i", 0.2955, 0.9786, 0.2497], ["N", "2i", 0.0214, 0.4515, 0.3204], ["N", "2i", 0.0888, 0.3346, 0.1195], ["N", "2i", 0.0912, 0.3516, 0.495], ["N", "2i", 0.1924, 0.1868, 0.3846], ["N", "2i", 0.1967, 0.1407, 0.082], ["I", "2i", 0.2542, 0.9653, 0.6401], ["I", "2i", 0.3438, 0.8181, 0.8881], ["I", "2i", 0.3696, 0.7447, 0.4746], ["I", "2i", 0.42, 0.6781, 0.0718], ["I", "2i", 0.5002, 0.5318, 0.2976], ["Br", "2i", 0.0521, 0.2379, 0.8133]], "relaxed_in": "r²SCAN+rVV10", "before_relaxation": {"source": "a measured one from the Crystallography Open Database", "space_group": "P-1", "cell": {"a": 8.44, "b": 10.506, "c": 10.647, "alpha": 102.68, "beta": 92.07, "gamma": 101.77}, "sites": [["C", "2i", 0.0291, 0.4292, 0.1996], ["C", "2i", 0.0775, 0.3551, 0.3725], ["C", "2i", 0.1378, 0.2503, 0.3009], ["C", "2i", 0.1396, 0.2337, 0.1674], ["C", "2i", 0.1543, 0.241, 0.5036], ["H", "2i", 0.0061, 0.51, 0.8404], ["H", "2i", 0.058, 0.3991, 0.561], ["H", "2i", 0.0815, 0.3297, 0.0429], ["H", "2i", 0.1761, 0.2143, 0.579], ["H", "2i", 0.1832, 0.1394, 0.0048], ["H", "2i", 0.219, 0.887, 0.225], ["H", "2i", 0.2229, 0.0789, 0.1128], ["H", "2i", 0.2236, 0.1122, 0.3682], ["H", "2i", 0.383, 0.966, 0.292], ["O", "2i", 0.2863, 0.9731, 0.2528], ["N", "2i", 0.0205, 0.4493, 0.3251], ["N", "2i", 0.0824, 0.332, 0.1241], ["N", "2i", 0.0881, 0.3465, 0.4969], ["N", "2i", 0.183, 0.1821, 0.3872], ["N", "2i", 0.1873, 0.14, 0.0857], ["I", "2i", 0.2626, 0.9624, 0.6374], ["I", "2i", 0.3508, 0.8162, 0.8824], ["I", "2i", 0.3734, 0.7402, 0.4717], ["I", "2i", 0.4214, 0.6808, 0.0641], ["I", "2i", 0.4945, 0.5295, 0.3047], ["Br", "2i", 0.0547, 0.2479, 0.8196]]}}, "notes_on_the_results": {"notes": ["DFT reaches this structure both by itself and after a learned potential has taken the relaxation's first steps. No distortion of lower symmetry was looked for, except any that an order of spins or orbitals brings, so the crystal may be unstable against one.", "The strongest bonds, judged by their lengths, form separate C₅H₇N₅, I₅ and H₂O groups and single Br atoms, and the shortest contact between those is H–O at 1.65 Å. Between atoms other than H it is O–N at 2.63 Å.", "The formation energy is relative to graphite, H₂ molecules, O₂ molecules, N₂ molecules, solid I₂ and solid Br₂.", "The relaxed crystal is itself among the listed phases, and the Materials Project or the COD lists a sample in its space group.", "No moments survive from a start with parallel spins.", "The band gap is indirect, from the zone-boundary point k = (0.5, 0, −0.5) to the zone-boundary point k = (0.5, −0.5, 0). The least direct gap lies at the zone-boundary point k = (0.5, 0, −0.5). Here k is in the reciprocal axes of the conventional cell.", "Its band edges weren't searched for again with spin–orbit coupling, so its gap with that may be too wide."]}, "run_times": {"relaxation_and_ground_state": ["The learned potential PET-MAD, first guess at the structure, which DFT may not use (52 atoms): 23 s on 4 vCPUs (Intel Xeon).", "r²SCAN+rVV10 single point, 3 runs (52 atoms): from 13 s (8 k-points) to 44 s (12 k-points, spin-polarised) on 16 vCPUs (Intel Xeon), summing to 1.7 min.", "r²SCAN+rVV10 relaxation, 4 runs (52 atoms): from 47 s (8 k-points, 10 steps) to 1.7 min (60 k-points, 2 steps) on 16 vCPUs (Intel Xeon), summing to 4.4 min.", "r²SCAN+rVV10 single point with band energies, 2 runs (52 atoms, 12 k-points): 58 s (bands at 45 k-points) and 64 s (bands at 70 k-points) on 16 vCPUs (Intel Xeon).", "r²SCAN+rVV10+SOC single point with band energies (52 atoms, 8 k-points, bands at 14 k-points): 34 s on 16 vCPUs (Intel Xeon).", "Together these used 2.3 vCPU-hours."]}}